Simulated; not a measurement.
{"formula": "C14H15Cl2HgN3", "space_group": "P-1", "property": "orbital make-up of the electronic states", "method": {"name": "r²SCAN+rVV10, with Löwdin's projections of the states", "program": "our DFT code", "known_error": "In our tests on 61 crystals, our DFT code and VASP agreed within 0.05 eV on a centre and 1 point on a share nine times in ten, but another choice of orbitals often changes a share by 10 to 60% of itself, and typically moves a centre by 0.1 eV, or by 0.3 for an early metal's d and 0.7 for a metal's p."}, "notes": ["Our DFT code projects the states on free atoms' orbitals, made orthogonal by Löwdin's method, and our own script averages over energy, so counts and shares are approximate.", "A shell's centre is the mean energy of the middle 80% of its filled states, over all its element's atoms, and its marks are the means around their 10% and 90% points. Its count includes its share of the bonds, so a formally empty shell has one too.", "What a shell has below the lowest energy that is counted, as in the 2s bands of N, O and F, is left out, so its count can be short.", "Energies are from the valence-band top, and states are counted down to −12 eV, or −17 for Hg 5d. A shell may have gaps between its marks, so its centre is a mean and needn't be a level. Weight in a distant band can pull a mark far out, and the centre too.", "The shares of the highest filled and the lowest empty state are means over any states that are degenerate with them. Those within 0.3 eV can differ, since a flatter band nearby can outweigh that state.", "The rest of the states lies in shells that aren't named, such as most elements' outer s, or in no orbital, as between the atoms. Most metals' empty p shells aren't projected on, so their neighbours' counts and shares take in part of that weight.", "These states are calculated without spin–orbit coupling, which would split Hg 5d."], "caution": "The crystal's structure or ground state is in some doubt; see the notes after the results.", "values": {"filled_shells": {"N 2p": {"electrons_per_atom": 3.3, "centre_eV": -4.9, "lower_mark_eV": -8.8, "upper_mark_eV": -1.0}, "H 1s": {"electrons_per_atom": 0.7, "centre_eV": -6.17, "lower_mark_eV": -9.9, "upper_mark_eV": -3.4}, "Hg 5d": {"electrons_per_atom": 9.9, "centre_eV": -6.32, "lower_mark_eV": -7.3, "upper_mark_eV": -4.6}, "C 2p": {"electrons_per_atom": 2.8, "centre_eV": -5.57, "lower_mark_eV": -9.6, "upper_mark_eV": -2.1}, "Cl 3p": {"electrons_per_atom": 5.6, "centre_eV": -2.33, "lower_mark_eV": -4.6, "upper_mark_eV": -1.5}}, "shares_within_0.3_eV_of_the_valence_band_top_percent": {"C 2p": 49, "N 2p": 42, "H 1s": 7, "Cl 3p": 1, "the rest": 1}, "shares_within_0.3_eV_of_the_conduction_band_bottom_percent": {"C 2p": 74, "N 2p": 19, "H 1s": 2, "Cl 3p": 1, "the rest": 4}, "shares_of_the_highest_filled_state_percent": {"C 2p": 47, "N 2p": 43, "H 1s": 7, "Cl 3p": 1, "the rest": 1}, "shares_of_the_lowest_empty_state_percent": {"C 2p": 70, "N 2p": 18, "H 1s": 2, "Cl 3p": 2, "Hg 5d": 1, "the rest": 7}}, "structure": {"cell": {"a": 8.537, "b": 8.915, "c": 10.137, "alpha": 74.15, "beta": 80.11, "gamma": 81.14}, "sites": [["N", "2i", 0.0855, 0.1993, 0.4102], ["N", "2i", 0.2388, 0.012, 0.5485], ["N", "2i", 0.3855, 0.3526, 0.9344], ["H", "2i", 0.0211, 0.7476, 0.9029], ["H", "2i", 0.0548, 0.622, 0.7036], ["H", "2i", 0.1465, -0.0055, 0.1171], ["H", "2i", 0.1501, 0.4502, 0.9893], ["H", "2i", 0.2396, 0.5256, 0.8172], ["H", "2i", 0.275, 0.8716, 0.3283], ["H", "2i", 0.2642, 0.9933, 0.809], ["H", "2i", 0.2977, 0.5808, 0.955], ["H", "2i", 0.2968, 0.4452, 0.1691], ["H", "2i", 0.4052, 0.8359, 0.4895], ["H", "2i", 0.3836, 0.8855, 0.0229], ["H", "2i", 0.389, 0.3686, 0.7253], ["H", "2i", 0.4179, 0.3374, 0.3792], ["H", "2i", 0.4199, 0.6761, 0.2193], ["H", "2i", 0.4462, 0.1773, 0.8244], ["Hg", "2i", 0.0538, 0.2879, 0.5931], ["C", "2i", 0.0173, 0.267, 0.2964], ["C", "2i", 0.0374, 0.1975, 0.1876], ["C", "2i", 0.1323, 0.0539, 0.1992], ["C", "2i", 0.1805, 0.0613, 0.4241], ["C", "2i", 0.2041, 0.985, 0.3169], ["C", "2i", 0.2613, 0.4846, 0.9242], ["C", "2i", 0.3512, 0.8951, 0.5707], ["C", "2i", 0.3606, 0.8978, 0.8147], ["C", "2i", 0.3923, 0.3496, 0.1721], ["C", "2i", 0.4146, 0.8367, 0.6981], ["C", "2i", 0.4274, 0.8371, 0.9348], ["C", "2i", 0.4474, 0.2897, 0.0541], ["C", "2i", 0.4543, 0.3021, 0.8099], ["C", "2i", 0.4607, 0.2878, 0.2911], ["Cl", "2i", -0.0003, 0.2855, 0.8306], ["Cl", "2i", 0.2299, 0.5353, 0.4947]], "relaxed_in": "r²SCAN+rVV10", "starting_structure": "a measured one from the Crystallography Open Database"}, "ground_state": {"method": "r²SCAN+rVV10", "program": "our DFT code", "energy_above_hull_meV_per_atom": 218, "magnetic_order": "none"}, "notes_on_the_results": {"notes": ["The remaining notes are on the crystal's structure and ground state.", "Its volume ends 6% smaller than in the measured structure from which it began. The calculation leaves out thermal and zero-point expansion.", "In our tests on crystals of molecules, so narrow a gap in r²SCAN+rVV10 was typically 25 to 40% narrower than HSE06's, which may itself be too narrow."]}, "run_times": {"this_property": ["Our DFT code, r²SCAN+rVV10 single point with density of states (70 atoms, 3×3×3 k-mesh, 294-point k-mesh for the density of states): 3.8 min on 16 vCPUs (Intel Xeon)."]}}